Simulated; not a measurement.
{"defect": "interstitial Ga", "place": "3.5 Å into the amorphous HfO₂ from interface 2, amorphous InGa₃Zn₂O₈ over amorphous HfO₂", "stack": "amorphous HfO₂ on amorphous InGa₃Zn₂O₈", "series": ["interstitial Ga in a stack of amorphous HfO₂ on amorphous InGa₃Zn₂O₈, by its depth at interface 2, amorphous InGa₃Zn₂O₈ over amorphous HfO₂"], "model": "The clean cell has 260 atoms and is 11.0 × 11.0 Å in the plane. It repeats 14 Å of amorphous InGa₃Zn₂O₈ and 12 Å of amorphous HfO₂, with no vacuum. The periodic stack has 14 Å of amorphous InGa₃Zn₂O₈ and 12 Å of amorphous HfO₂, with two abrupt interfaces and no hydrogen. Both glasses were melted and quenched together, with walls to keep their cations from mixing, on the learned potential NEP89, and then annealed on the learned potential PET-MAD, while a restraint kept the layers from polarising along the normal. This one was chosen from 8 that r²SCAN relaxed, by their energies, gaps, built-in fields and odd coordinations. It was quenched as InGaZnO₄, and Ga then replaced half of the In, evenly in depth and on the sites with fewer neighbours. r²SCAN aged it by keeping whichever of 601 local disturbances lowered it, and relaxed its atoms and its period at a fixed area. The glass rearranged on that replacement, with atoms moving by up to 2.3 Å, so a site may have other neighbours than in the InGaZnO₄ stack. It is one model of many possible local structures.", "method": "Plane-wave PAW DFT in our DFT code, with waves that fade out about a cutoff of 510 eV and end at 561, the one k-point (¼, ¼, ¼) and 0.01 eV of Gaussian smearing. The meta-GGA r²SCAN and the screened hybrid HSE06 each relaxed all the atoms, at a fixed lattice. The learned potential PET-MAD, which knows no charge, relaxed 82 starts near this site and proposed 32 forms. Rough neutral single points, and then the relaxed states' orbitals, suggested which charges could be stable with the Fermi level between about -0.2 and 4.5 eV on HSE06's scale below. No charge past ±4 was tried, nor past ±2 in a cell that differs from the clean one only by an O atom or an added H. r²SCAN relaxed the likeliest forms, and some that were built by rule, with the charge +3, +2, +1 or 0. In each charge that it held, it also relaxed any new form among the lowest two that another learned potential found from those forms and 32 or more distortions. That search had two rounds, whose starts and forms are counted together, repeats included. The second had more and other distortions, and handed up to twice as many forms to r²SCAN. HSE06 relaxed the lowest of them and further starts, with the charge +3, +2 or +1. Each charge's lowest state was then solved again, in every functional, with a free spin and a search for lower electronic states. A charge counts only if it stays at the defect. Its periodic images are removed by this study's own solution of Komsa and Pasquarello's model, with a Gaussian charge and a fitted dipole between layers of calculated permittivity, lined up at the far atoms. As a check, HSE06 relaxed each state again in a cell of twice the area, without that search. A layer's band edges are calculated apart, in the same functional on a k-mesh, and lined up by the potential at its inner atoms. They are the bulk material's, and lack a thin layer's confinement, though a monolayer's are those of the lone sheet. A crystal's have r²SCAN's shift from spin–orbit coupling, which nothing else has, and a glass's lie in the tails of its bands. No energy has vibrations or temperature.", "known_errors": "Against 10 measured levels of dangling bonds at Si and SiC under SiO₂, HSE06 was 0.58 eV off on average (28% of the gap). That failed our check, as it did no better between like cases than predicting no change. On Si its +1/0 levels were on average 0.31 eV too low (28%), and its 0/−1 levels 0.13 eV too high (12%). On SiC those of a C adatom over a second-layer C, which may not be the measured centre, were 2.01 eV too high (62%). Against 46 measured levels of main-group defects in bulk crystals, placed in the middle of such stacks' channels, HSE06 gave a value for 43, and was 0.13 eV off on average (7% of the gap). That missed our marks, but beat predicting no change between like cases. Against 24 measured levels of transition metals placed likewise, HSE06 was 0.18 eV off on average (13% of the gap). That passed our check. Against 9 measured levels in insulators, which are less surely assigned, HSE06 gave a value for 7, and was 0.54 eV off on average (8% of the insulator's calculated gap), mostly too low. That missed our marks, but beat predicting no change between like cases. Against 36 measured valence offsets at insulators, HSE06 was 0.73 eV off on average (36% of their size), mostly too low. That missed our marks, but beat predicting no change between like cases. HSE06's isotropic hyperfine couplings were a median of 22% from 9 measured ones. That missed our marks, but beat predicting no change between like cases. A 4×4 k-mesh moved r²SCAN's formation energies of seven defects by up to 0.03 eV (about 1%) in a stack on Si that is 12 Å wide, and a Si vacancy's by 0.18 eV (about 5%) in one of 11 Å. The search for forms had one round unless the method says two, and it can miss a lower one, above all in a glass. After one round, a harder search put some charge over 0.1 eV lower in r²SCAN in 18 of 70 random defects, by 0.55 eV on average (19% of those formation energies) and up to 1.3. After two, a third round did so in 8 of 50 others, by 0.47 eV on average (23% of those formation energies) and up to 1.0. A state with fewer than two unpaired electrons had our DFT code's light search for lower electronic states, and its standard one lowered none of 180 such states. In 139 defects, VASP's r²SCAN levels on the same structures differed by 0.02 eV on average (0.8% of the first layer's HSE06 gap).", "notes": ["In HSE06's charge +3 the stack has rebonded well beyond the defect, and an atom over 5 Å away has moved by over 1 Å. Its energy and levels include that rearrangement.", "A cell of twice the area moves HSE06's energy of charge +2 by +0.17 eV, so the values aren't converged to better than that.", "The defect may have further levels in its own layer's wider gap, since a charge whose orbital lies in the bands of amorphous InGa₃Zn₂O₈ can't be kept on it here.", "In HSE06 the valence band of amorphous HfO₂ reaches into the gap of amorphous InGa₃Zn₂O₈, to 0.09 eV, so a level or a Fermi level under that lies in that band.", "At a level outside the gap of amorphous InGa₃Zn₂O₈, one of the two charges would in time give its carrier to those bands. It stays at the defect here, since this thin cell's gap is wider or its own atoms hold it.", "In the cell of twice the area, the stack rearranged far from the defect in charge +3, so that gives no check."], "conventions": "Edges, levels and orbitals count from each functional's own valence edge of amorphous InGa₃Zn₂O₈, where that layer comes nearest to the defect. A formation energy has the Fermi level there, and exchanges atoms with α-Ga. A solid element has its r²SCAN structure, a dense k-mesh, and no spin unless it's Cr, Mn, Fe, Co or Ni. A hybrid's energy for a metal is a doubtful zero, as the program often warned there of an unstable state, and its search lowered Co and Ni by 0.1 to 0.3 eV an atom. Atoms keep their numbers in the clean stack. The near atoms' places count from the defect's centre, with z across the layers. Each is at its periodic image nearest that, so a bond may cross the cell's edge. An IAO charge is an atom's charge in our DFT code's intrinsic atomic orbitals. A distortion includes any shift of whole layers against each other, which so small a cell can exaggerate.", "band_edges_eV": {"HSE06": {"amorphous InGa₃Zn₂O₈": {"valence": 0.0, "conduction": 2.86}, "amorphous HfO₂": {"valence": 0.09, "conduction": 5.64}}, "HISS": {"amorphous InGa₃Zn₂O₈": {"valence": 0.0, "conduction": 3.81}, "amorphous HfO₂": {"valence": 0.15, "conduction": 6.5}}, "TASK": {"amorphous InGa₃Zn₂O₈": {"valence": 0.0, "conduction": 2.71}, "amorphous HfO₂": {"valence": -0.06, "conduction": 5.26}}, "r²SCAN": {"amorphous InGa₃Zn₂O₈": {"valence": 0.0, "conduction": 1.71}, "amorphous HfO₂": {"valence": -0.04, "conduction": 4.4}}}, "lowest held charges as the Fermi level rises through the gap of amorphous InGa₃Zn₂O₈": {"HSE06": ["+3"], "HISS": ["+3"], "TASK": ["+3", "+1"], "r²SCAN": ["+3"]}, "charge_transition_levels": [{"charges": "+3/+2", "eV": {"HSE06": 3.89, "HISS": 4.81, "TASK": 3.03, "r²SCAN": 2.87}, "against amorphous InGa₃Zn₂O₈": {"over the conduction edge": ["HSE06", "HISS", "TASK", "r²SCAN"]}, "in_HSE06": {"both_charges_can_be_the_lowest": false, "note": "The two charges differ in their bonds, so the distortion and any relaxation energy include that rebonding, which may have a barrier.", "from the edges of amorphous InGa₃Zn₂O₈, eV": {"over_valence": 3.89, "under_conduction": -1.03}, "from the edges of amorphous HfO₂, eV": {"over_valence": 3.8, "under_conduction": 1.75}, "at the fixed atoms of charge +2": {"vertical_level_eV": 1.52, "relaxation_energy_eV": 2.37}}}, {"charges": "+3/+1", "eV": {"HSE06": 3.14, "HISS": 3.88, "TASK": 2.34, "r²SCAN": 2.19}, "against amorphous InGa₃Zn₂O₈": {"over the conduction edge": ["HSE06", "HISS", "r²SCAN"], "in the gap": ["TASK"]}, "in_HSE06": {"both_charges_can_be_the_lowest": true, "note": "The two charges differ in their bonds, so the distortion and any relaxation energy include that rebonding, which may have a barrier.", "from the edges of amorphous InGa₃Zn₂O₈, eV": {"over_valence": 3.14, "under_conduction": -0.28}, "from the edges of amorphous HfO₂, eV": {"over_valence": 3.05, "under_conduction": 2.5}}}, {"charges": "+2/+1", "eV": {"HSE06": 2.4, "HISS": 2.94, "TASK": 1.65, "r²SCAN": 1.51}, "against amorphous InGa₃Zn₂O₈": {"in the gap": ["HSE06", "HISS", "TASK", "r²SCAN"]}, "in_HSE06": {"both_charges_can_be_the_lowest": false, "mass_weighted_distortion_angstrom_root_u": 13.0, "note": "The two charges differ in their bonds, so the distortion and any relaxation energy include that rebonding, which may have a barrier.", "from the edges of amorphous InGa₃Zn₂O₈, eV": {"over_valence": 2.4, "under_conduction": 0.47}, "from the edges of amorphous HfO₂, eV": {"over_valence": 2.31, "under_conduction": 3.25}, "at the fixed atoms of charge +1": {"vertical_level_eV": 0.58, "relaxation_energy_eV": 1.81}, "eV in a cell of twice the area": 2.34}}], "U = E(q+1) + E(q−1) − 2E(q), in eV, by q": {"+2": {"HSE06": -1.49, "HISS": -1.88, "TASK": -1.38, "r²SCAN": -1.36}}, "charge_states": [{"charge": "+3", "formation_energy_eV": {"HSE06": -8.16, "HISS": -10.3, "r²SCAN": -5.5}, "in_HSE06": {"net_spin_moment_mu_B": 0, "atoms": [{"atom": "Ga261", "bonds_angstrom": {"O219": 1.839, "O100": 1.845, "O194": 1.847, "O106": 1.851}, "bond_angles_degrees": [96.9, 97.0, 99.1, 104.2, 113.9, 145.0], "iao_charge": 1.03}, {"atom": "Ga7", "bonds_angstrom": {"O133": 1.819, "O74": 1.939, "O181": 1.94, "O225": 1.94, "O107": 2.125}, "iao_charge": 1.09, "iao_charge_in_the_clean_stack": 1.06}, {"atom": "O224", "bonds_angstrom": {"Hf152": 2.039, "Hf145": 2.043, "Hf157": 2.068}, "bond_angles_degrees": [103.7, 110.4, 139.3], "iao_charge": -0.72, "iao_charge_in_the_clean_stack": -0.78}, {"atom": "Ga14", "bonds_angstrom": {"O188": 1.829, "O124": 1.861, "O185": 1.885, "O115": 1.953}, "bond_angles_degrees": [88.3, 94.1, 105.9, 111.1, 120.5, 127.7], "iao_charge": 1.11, "iao_charge_in_the_clean_stack": 1.1}, {"atom": "O236", "bonds_angstrom": {"Ga17": 1.822, "Ga1": 1.827, "Zn54": 2.119}, "bond_angles_degrees": [93.3, 116.5, 123.8], "iao_charge": -0.91, "iao_charge_in_the_clean_stack": -0.81}, {"atom": "In32", "bonds_angstrom": {"O230": 2.097, "O93": 2.123, "O233": 2.21, "O70": 2.224, "O231": 2.243, "O75": 2.36}, "iao_charge": 1.2, "iao_charge_in_the_clean_stack": 1.19}, {"atom": "O192", "bonds_angstrom": {"Hf151": 1.97, "Hf152": 2.155, "Hf155": 2.159}, "bond_angles_degrees": [98.4, 127.2, 130.9], "iao_charge": -0.75, "iao_charge_in_the_clean_stack": -0.81}, {"atom": "In39", "bonds_angstrom": {"O225": 2.09, "O102": 2.098, "O70": 2.129, "O125": 2.19, "O61": 2.289}, "iao_charge": 1.19, "iao_charge_in_the_clean_stack": 1.18}], "new_bonds_angstrom": {"Ga7–O181": 1.94, "Ga30–O83": 2.13, "In32–O233": 2.21, "Zn43–O245": 2.07, "Zn54–O236": 2.12, "O64–Hf173": 2.13, "O89–Hf174": 2.26, "O100–Ga261": 1.84, "O106–Ga261": 1.85, "O138–Hf158": 2.39, "Hf166–O184": 2.36, "O194–Ga261": 1.85, "O219–Ga261": 1.84}, "broken_bonds_angstrom": {"Ga7–O224": 3.06, "Ga14–O236": 2.72, "In32–O192": 3.09, "In39–O181": 2.65, "Zn43–O133": 3.39, "Zn43–O181": 2.65, "Zn50–O96": 2.57, "O64–Hf180": 3.01, "O89–Hf173": 3.04, "O100–Hf158": 3.41, "O106–Hf151": 3.04, "O109–Hf147": 3.12, "Hf154–O217": 3.0, "Hf163–O194": 3.36, "Hf163–O232": 3.2, "Hf166–O194": 3.43}, "largest_move_of_a_host_atom_angstrom": {"within 5 Å": 0.93, "beyond": 1.1}, "included_correction_for_periodic_images_eV": 0.29, "near_atoms_angstrom": {"O183": [-1.93, -0.26, 0.09], "O247": [0.01, 2.04, 0.09], "O256": [-0.18, 0.05, 2.25], "O106": [2.18, -0.2, 0.73], "Hf156": [-1.94, 1.75, -0.44], "Hf142": [1.98, -1.67, -0.73], "Hf175": [-1.77, -2.16, -0.63], "O189": [1.0, -2.51, 0.97], "Hf162": [0.74, 1.94, 2.0], "O246": [-1.45, 0.76, -2.43], "Hf180": [0.48, -0.06, -3.06], "Hf149": [-2.27, -0.37, 2.14], "Hf155": [1.3, -1.31, 2.58], "O87": [2.4, -0.2, -2.18], "O92": [0.81, 2.05, -2.55], "O244": [-2.05, -2.3, 1.55], "O219": [2.47, 2.53, 0.46], "Ga261": [3.43, 1.01, 0.09], "O125": [1.95, 1.02, 3.43], "O192": [3.34, -2.01, 2.5], "O194": [4.28, 1.64, -1.42], "O100": [4.8, 0.67, 1.28], "O230": [1.76, -1.41, 4.62], "Hf151": [4.9, -1.34, 1.5], "Hf145": [3.4, 4.18, 1.47], "In39": [3.39, 2.22, 4.56], "O74": [-3.92, 3.58, 3.18], "Hf152": [4.05, -4.01, 2.88], "O225": [4.43, 3.36, 3.15], "Hf157": [-4.59, -4.6, 0.55], "O70": [3.08, 0.67, 5.99], "In32": [3.66, -1.42, 5.52], "O61": [5.4, 1.25, 4.05], "O233": [4.97, -2.82, 4.4], "O102": [2.65, 3.56, 6.0], "O231": [2.82, -3.45, 6.0], "O224": [4.88, -5.42, 1.66], "O75": [-5.08, -0.72, 5.55], "Zn54": [-2.04, 0.68, 7.47], "O107": [4.07, -5.33, 4.43], "Ga1": [0.54, -0.47, 8.03], "Ga7": [-5.32, 4.28, 4.32], "O133": [-4.45, -5.31, 5.08], "O181": [-5.48, 3.12, 5.87], "O93": [3.97, -1.44, 7.62], "O124": [1.79, 0.8, 8.55], "O236": [-0.76, 0.23, 9.1], "Ga14": [1.46, 1.17, 10.35], "Ga17": [-1.51, -0.65, 10.51], "O188": [0.11, 2.18, 11.05], "O185": [2.17, -0.29, 11.31], "O115": [2.88, 2.28, 11.11]}}, "higher_forms_without_the_electronic_search": {"r²SCAN": [{"eV_higher": 0.31, "net_spin_moment_mu_B": 0, "new_bonds_angstrom": {"Zn49–O215": 2.14, "Zn53–O98": 2.15, "O64–Hf173": 2.57, "O73–Hf164": 2.46, "O92–Hf156": 2.35, "O100–Ga261": 1.83, "O107–Hf145": 2.55, "O138–Hf158": 2.12, "Hf158–O216": 2.13, "Hf158–O254": 2.27, "Hf166–O184": 2.23, "Hf178–O242": 2.59, "O194–Ga261": 1.82, "O219–Ga261": 1.86, "O258–Ga261": 1.87}, "broken_bonds_angstrom": {"Ga10–O107": 2.6, "Zn49–O98": 3.13, "Zn53–O67": 2.79, "O92–Hf180": 2.89, "O100–Hf158": 3.74, "O108–Hf156": 3.36, "Hf145–O258": 3.12, "Hf158–O194": 3.68, "Hf176–O216": 3.08}}, {"eV_higher": 0.51, "net_spin_moment_mu_B": 0, "new_bonds_angstrom": {"Zn49–O215": 2.27, "O183–Ga261": 1.88, "O199–Ga261": 1.81, "O247–Ga261": 1.84, "O256–Ga261": 1.86}, "broken_bonds_angstrom": {"Zn49–O98": 3.01}}, {"eV_higher": 0.56, "net_spin_moment_mu_B": 0, "new_bonds_angstrom": {"O64–Hf173": 2.62, "O89–Hf174": 2.26, "O100–Ga261": 1.87, "O106–Hf162": 2.37, "O106–Ga261": 1.88, "O120–Hf177": 2.33, "Hf158–O232": 2.24, "Hf166–O221": 2.55, "O194–Ga261": 1.9, "O200–Ga261": 2.05, "O219–Ga261": 1.91}, "broken_bonds_angstrom": {"Ga2–O91": 2.8, "In32–O192": 2.76, "O100–Hf158": 3.13, "O106–Hf151": 3.31, "Hf154–O200": 2.97, "Hf163–O194": 3.05, "Hf166–O194": 3.25, "Hf177–O232": 3.16}}, {"eV_higher": 0.6, "net_spin_moment_mu_B": 0, "new_bonds_angstrom": {"O87–Ga261": 1.92, "O89–Hf174": 2.56, "O100–Ga261": 1.96, "O106–Ga261": 1.89, "Hf158–O232": 2.74, "Hf166–O221": 2.38, "Hf171–O255": 2.45, "Hf177–O239": 2.2, "O194–Ga261": 2.06, "O219–Ga261": 1.85}, "broken_bonds_angstrom": {"Hf146–O239": 3.37, "Hf166–O194": 3.13, "Hf177–O232": 2.94}}, {"eV_higher": 0.71, "net_spin_moment_mu_B": 0, "new_bonds_angstrom": {"O73–Hf164": 2.43, "O100–Ga261": 1.84, "O106–Ga261": 1.91, "O138–Hf158": 2.11, "Hf158–O216": 2.14, "Hf158–O254": 2.71, "Hf178–O242": 2.56, "O194–Ga261": 1.85, "O219–Ga261": 1.85}, "broken_bonds_angstrom": {"In32–O192": 2.73, "O100–Hf158": 3.4, "O108–Hf156": 3.39, "Hf158–O194": 3.52, "Hf176–O216": 3.3}}, {"eV_higher": 1.18, "net_spin_moment_mu_B": 0, "new_bonds_angstrom": {"Zn49–O215": 2.27, "O73–Hf164": 2.5, "O100–Ga261": 1.82, "O138–Hf158": 2.02, "Hf158–O216": 2.08, "Hf158–O254": 2.25, "O194–Ga261": 1.85, "O226–Ga261": 1.96, "O241–Ga261": 2.18, "O258–Ga261": 2.06}, "broken_bonds_angstrom": {"Zn49–O98": 2.99, "O100–Hf158": 3.85, "Hf158–O194": 3.72, "Hf176–O216": 2.98}}]}}, {"charge": "+2", "formation_energy_eV": {"HSE06": -4.27, "HISS": -5.49, "r²SCAN": -2.63}, "in_HSE06": {"net_spin_moment_mu_B": 1, "atoms": [{"atom": "Ga261", "bonds_angstrom": {"O247": 1.901, "O183": 1.922, "O256": 1.988, "O199": 2.045, "Hf142": 2.766}, "iao_charge": 0.65}, {"atom": "Zn49", "bonds_angstrom": {"O228": 1.948, "O96": 1.977, "O110": 2.009}, "bond_angles_degrees": [117.5, 118.0, 119.7], "iao_charge": 1.49, "iao_charge_in_the_clean_stack": 1.47}, {"atom": "O98", "bonds_angstrom": {"Hf169": 2.077, "In38": 2.164, "Hf148": 2.202}, "bond_angles_degrees": [90.1, 103.7, 145.8], "iao_charge": -0.87, "iao_charge_in_the_clean_stack": -0.99}], "new_bonds_angstrom": {"Zn52–O124": 2.1, "Hf142–Ga261": 2.77, "O183–Ga261": 1.92, "O199–Ga261": 2.04, "O247–Ga261": 1.9, "O256–Ga261": 1.99}, "broken_bonds_angstrom": {"Zn49–O98": 3.0}, "largest_move_of_a_host_atom_angstrom": {"within 5 Å": 0.28, "beyond": 0.73}, "hirshfeld_spins": {"Ga261": 0.34, "Hf142": 0.2, "O199": 0.15, "O247": 0.06}, "hyperfine_couplings_MHz": [{"atom": "Ga261", "isotope": "Ga-69", "isotropic": 3255.3, "principal_values": [3178.9, 3181.3, 3405.8]}, {"atom": "O199", "isotope": "O-17", "isotropic": -97.5, "principal_values": [-147.7, -72.7, -72.1]}, {"atom": "Hf142", "isotope": "Hf-177", "isotropic": 104.5, "principal_values": [93.8, 96.3, 123.4]}, {"atom": "O247", "isotope": "O-17", "isotropic": -38.8, "principal_values": [-59.8, -28.4, -28.3]}], "localised_orbitals": [{"eV": 1.95, "spin": "up", "filling": 1.0, "share_on_the_near_atoms": 0.9, "largest_shares": {"Ga261": 0.34, "O199": 0.15, "Hf142": 0.13, "O106": 0.07}}, {"eV": 4.01, "spin": "down", "filling": 0.0, "share_on_the_near_atoms": 0.74, "largest_shares": {"Ga261": 0.29, "Hf142": 0.12, "O199": 0.12, "O247": 0.05}}], "included_correction_for_periodic_images_eV": 0.14, "near_atoms_angstrom": {"Ga261": [-0.04, 0.08, -0.01], "O183": [-1.95, -0.1, 0.07], "O247": [-0.14, 1.98, 0.05], "O256": [-0.1, 0.14, 1.98], "O199": [-0.21, -1.34, -1.47], "Hf142": [2.11, -1.54, -0.63], "O106": [2.62, -0.43, 1.14], "O189": [1.13, -2.43, 1.07], "Hf175": [-2.01, -2.18, -0.59], "Hf156": [-2.24, 2.03, -0.47], "O246": [-1.68, 0.85, -2.45], "Hf162": [0.86, 2.2, 2.04], "O87": [2.11, -0.38, -2.33], "Hf149": [-2.41, -0.24, 2.16], "Hf155": [1.37, -1.15, 2.73], "O244": [-1.97, -2.12, 1.52], "O92": [0.63, 1.95, -2.6], "Hf180": [0.13, -0.24, -3.3], "Hf169": [-1.57, -3.61, 2.86], "Hf148": [-2.13, 4.45, 2.38], "O96": [0.07, 2.41, 5.73], "O98": [-1.82, -5.24, 4.12], "Zn49": [-0.25, 4.3, 6.21], "O110": [0.9, -5.31, 5.33], "In38": [-2.71, -4.38, 5.89], "O228": [-2.01, 4.79, 6.88]}}, "change of HSE06's formation energy in a cell of twice the area, eV": 0.17, "higher_forms_without_the_electronic_search": {"HSE06": [{"eV_higher": 0.16, "net_spin_moment_mu_B": 1, "new_bonds_angstrom": {"Ga7–O181": 1.9, "In32–O233": 2.12, "Zn43–O245": 2.11, "O89–Hf174": 2.62, "O100–Ga261": 1.86, "O106–Hf162": 2.62, "O106–Ga261": 1.85, "Hf151–O205": 2.15, "Hf158–O232": 2.4, "Hf158–Ga261": 2.95, "Hf166–O184": 2.58, "O219–Ga261": 1.9}, "broken_bonds_angstrom": {"Ga6–O93": 2.66, "Ga7–O107": 2.64, "Ga7–O224": 3.3, "In32–O192": 3.32, "In39–O181": 2.78, "Zn43–O133": 3.57, "O100–Hf158": 3.4, "O106–Hf151": 3.5, "O109–Hf147": 2.91, "Hf175–O205": 2.89}}], "r²SCAN": [{"eV_higher": 0.16, "net_spin_moment_mu_B": 1, "new_bonds_angstrom": {"Ga7–O181": 1.91, "Ga31–O111": 2.26, "In32–O233": 2.12, "Zn43–O245": 2.11, "O89–Hf174": 2.62, "O100–Ga261": 1.86, "O106–Hf162": 2.57, "O106–Ga261": 1.85, "Hf151–O205": 2.17, "Hf158–O232": 2.4, "Hf158–Ga261": 2.93, "Hf166–O184": 2.65, "O219–Ga261": 1.9}, "broken_bonds_angstrom": {"Ga6–O93": 2.53, "Ga7–O107": 2.55, "Ga7–O224": 3.26, "In32–O192": 3.26, "In39–O181": 2.78, "Zn43–O133": 3.56, "O100–Hf158": 3.39, "O106–Hf151": 3.51, "O109–Hf147": 2.88, "Hf175–O205": 2.83}}, {"eV_higher": 0.94, "net_spin_moment_mu_B": 1, "new_bonds_angstrom": {"In32–O233": 2.28, "O87–Ga261": 2.17, "O106–Ga261": 1.9, "O120–Hf177": 2.24, "Hf166–O221": 2.17, "Hf166–O254": 2.32, "Hf166–Ga261": 2.77, "Hf171–O255": 2.46, "Hf178–O242": 2.45, "O194–Ga261": 1.95, "O219–Ga261": 1.9}, "broken_bonds_angstrom": {"In32–O192": 2.74, "Zn49–O98": 2.95, "O120–Hf153": 2.92, "Hf166–O194": 3.49, "Hf176–O221": 2.85}}, {"eV_higher": 0.99, "net_spin_moment_mu_B": 1, "new_bonds_angstrom": {"O64–Hf173": 2.17, "O89–Hf174": 2.28, "O100–Ga261": 2.0, "O106–Ga261": 1.97, "Hf166–O221": 2.41, "O194–Ga261": 2.02, "O219–Ga261": 1.87}, "broken_bonds_angstrom": {"O64–Hf180": 2.84, "O89–Hf173": 2.96, "O109–Hf147": 3.08, "Hf154–O217": 2.89, "Hf166–O194": 3.07}}, {"eV_higher": 1.21, "net_spin_moment_mu_B": 1, "new_bonds_angstrom": {"O73–Hf164": 2.68, "O87–Ga261": 2.1, "O92–Ga261": 2.01, "O120–Hf177": 2.29, "Hf166–O221": 2.13, "Hf166–O254": 2.39, "Hf171–O255": 2.47, "Hf178–O242": 2.43, "O194–Ga261": 1.94, "O219–Ga261": 1.94}, "broken_bonds_angstrom": {"O67–Hf145": 3.21, "Hf162–O219": 2.91, "Hf166–O194": 3.54, "Hf176–O221": 3.05}}]}}, {"charge": "+1", "formation_energy_eV": {"HSE06": -1.88, "HISS": -2.55, "r²SCAN": -1.12}, "in_HSE06": {"net_spin_moment_mu_B": 0, "atoms": [{"atom": "Ga261", "bonds_angstrom": {"O247": 1.925, "O183": 1.961, "O256": 2.019, "Hf142": 2.74, "Hf180": 3.329}, "iao_charge": 0.31}, {"atom": "Zn49", "bonds_angstrom": {"O228": 1.945, "O96": 1.976, "O110": 2.006}, "bond_angles_degrees": [117.6, 118.0, 119.9], "iao_charge": 1.49, "iao_charge_in_the_clean_stack": 1.47}, {"atom": "O98", "bonds_angstrom": {"Hf169": 2.095, "In38": 2.144, "Hf148": 2.203}, "bond_angles_degrees": [89.4, 104.1, 145.7], "iao_charge": -0.88, "iao_charge_in_the_clean_stack": -0.99}, {"atom": "O109", "bonds_angstrom": {"Zn60": 1.93, "Hf171": 1.96, "Hf170": 2.097}, "bond_angles_degrees": [97.3, 120.1, 137.3], "iao_charge": -0.92, "iao_charge_in_the_clean_stack": -0.94}, {"atom": "Hf147", "bonds_angstrom": {"O91": 1.952, "O63": 1.969, "O242": 2.019, "O89": 2.107, "O259": 2.195}, "iao_charge": 1.54, "iao_charge_in_the_clean_stack": 1.51}, {"atom": "Hf142", "bonds_angstrom": {"O135": 1.995, "O200": 2.04, "O87": 2.07, "O106": 2.132, "O189": 2.133, "Ga261": 2.74}, "iao_charge": 1.44, "iao_charge_in_the_clean_stack": 1.58}, {"atom": "O199", "bonds_angstrom": {"Hf180": 2.045, "Hf175": 2.063, "Hf159": 2.279}, "bond_angles_degrees": [99.5, 110.0, 130.7], "iao_charge": -0.77, "iao_charge_in_the_clean_stack": -0.8}, {"atom": "Hf159", "bonds_angstrom": {"O131": 2.043, "O198": 2.178, "O140": 2.219, "O129": 2.226, "O64": 2.227, "O199": 2.279, "O217": 2.29}, "iao_charge": 1.61, "iao_charge_in_the_clean_stack": 1.58}], "new_bonds_angstrom": {"Zn52–O124": 2.1, "O64–Hf173": 2.29, "O89–Hf174": 2.4, "Hf142–Ga261": 2.74, "Hf159–O199": 2.28, "Hf180–Ga261": 3.33, "O183–Ga261": 1.96, "O247–Ga261": 1.93, "O256–Ga261": 2.02}, "broken_bonds_angstrom": {"Zn49–O98": 2.99, "O109–Hf147": 3.02, "Hf142–O199": 3.69, "Hf159–O214": 2.92, "Hf177–O232": 2.94}, "largest_move_of_a_host_atom_angstrom": {"within 5 Å": 1.43, "beyond": 0.73}, "localised_orbitals": [{"eV": 1.0, "spin": "both", "filling": 1.0, "share_on_the_near_atoms": 0.84, "largest_shares": {"Ga261": 0.39, "Hf142": 0.1, "O87": 0.07, "O183": 0.07}}], "included_correction_for_periodic_images_eV": -0.02, "near_atoms_angstrom": {"Ga261": [0.0, 0.0, 0.0], "O247": [-0.12, 1.92, 0.12], "O183": [-1.95, -0.17, 0.01], "O256": [-0.11, 0.11, 2.01], "Hf142": [2.17, -1.58, -0.54], "O106": [2.63, -0.41, 1.18], "Hf156": [-2.19, 2.0, -0.46], "O87": [1.93, -0.52, -2.3], "O189": [1.29, -2.51, 1.16], "O246": [-1.68, 0.82, -2.44], "Hf175": [-2.05, -2.21, -0.7], "Hf162": [0.86, 2.16, 2.06], "Hf149": [-2.37, -0.28, 2.13], "O244": [-1.94, -2.14, 1.5], "O92": [0.65, 2.02, -2.52], "Hf155": [1.38, -1.16, 2.77], "Hf180": [-0.03, -0.44, -3.3], "O199": [-0.96, -2.05, -2.45], "O135": [1.78, -3.45, -1.13], "O217": [-3.35, -1.52, -2.36], "O200": [4.21, -1.58, -0.45], "Hf169": [-1.55, -3.63, 2.83], "O64": [-1.44, -1.24, -4.93], "Hf148": [-2.12, 4.44, 2.38], "Hf159": [-2.45, -2.95, -3.91], "O131": [-2.4, -4.57, -2.67], "O96": [0.07, 2.4, 5.75], "O198": [-0.76, -3.9, -4.89], "O140": [-4.54, -3.54, -3.46], "O98": [-1.81, -5.25, 4.12], "Hf170": [3.78, 0.74, -6.35], "Zn49": [-0.25, 4.29, 6.22], "O129": [-3.47, -3.36, -5.85], "O110": [0.91, -5.33, 5.34], "In38": [-2.7, -4.39, 5.87], "Hf171": [-4.62, -1.63, -6.31], "O89": [-2.95, 2.67, -7.01], "O228": [-2.02, 4.78, 6.88], "O242": [5.5, 1.86, -6.6], "O109": [5.13, -0.53, -7.34], "Hf147": [-4.44, 1.94, -8.31], "Zn60": [4.16, -0.66, -9.0], "O63": [-3.3, 0.95, -9.58], "O259": [4.9, 1.2, -9.54], "O91": [-4.97, 3.66, -9.07]}}, "change of HSE06's formation energy in a cell of twice the area, eV": 0.12, "higher_forms_without_the_electronic_search": {"r²SCAN": [{"eV_higher": 0.72, "net_spin_moment_mu_B": 0, "new_bonds_angstrom": {"Ga7–O181": 1.9, "Ga31–O111": 2.2, "In32–O233": 2.12, "Zn43–O245": 2.13, "O89–Hf174": 2.76, "O100–Ga261": 1.94, "O106–Hf162": 2.51, "O106–Ga261": 1.93, "Hf151–O205": 2.2, "Hf158–O232": 2.44, "Hf158–Ga261": 2.73, "Hf166–O184": 2.67, "O219–Ga261": 2.04}, "broken_bonds_angstrom": {"Ga6–O93": 2.68, "Ga7–O107": 2.64, "Ga7–O224": 3.3, "In32–O192": 3.27, "In39–O181": 2.99, "Zn43–O133": 3.56, "O100–Hf158": 3.46, "O106–Hf151": 3.45, "O109–Hf147": 2.89}}, {"eV_higher": 2.76, "net_spin_moment_mu_B": 0, "new_bonds_angstrom": {"Zn57–O117": 2.13, "Zn60–O237": 1.93, "O87–Ga261": 1.86, "O89–Hf174": 2.78, "Hf158–O219": 2.34, "Hf170–O259": 2.47, "Hf177–O214": 2.17, "Hf177–Ga261": 2.51, "Hf178–O252": 2.38, "O200–Ga261": 1.94}, "broken_bonds_angstrom": {"Zn57–O237": 2.76, "Zn60–O259": 3.35, "O67–Hf145": 3.08, "O87–Hf177": 3.86, "O109–Hf147": 3.24, "Hf159–O214": 3.43, "Hf162–O219": 3.35, "Hf166–O194": 3.04}}]}}], "charges_tried_and_not_held": {"r²SCAN": {"0": "an electron lay in the stack's own empty states, wholly or in part"}}, "agreement_of_the_functionals": {"formation_energies_of_one_sign": "3 of 3"}, "run_times": ["r²SCAN relaxation in our DFT code (260 atoms): 227 s on 16 vCPUs (AMD EPYC).", "search of the defect's forms with the learned potential PET-MAD, 2 runs (261 atoms): 386 to 500 s each on 16 vCPUs (AMD EPYC).", "r²SCAN single point with a search for lower states in our DFT code (260 atoms): 201 s on 32 vCPUs (AMD EPYC).", "r²SCAN rough single points on the proposed forms in our DFT code, 6 runs (261 atoms): 220 to 288 s each on 16 vCPUs (Intel Xeon 6975P-C).", "r²SCAN relaxation in our DFT code, 28 runs (260 to 261 atoms): 16 to 45 s each on one H100.", "relaxations with a learned potential, and not DFT, 6 runs (261 atoms): 12 to 22 s each on one shared H100.", "r²SCAN single point with a search for lower states in our DFT code, 3 runs (261 atoms): 19 to 23 s each on one H100.", "HSE06 relaxation in our DFT code (260 atoms): 405 s on 32 vCPUs (AMD EPYC).", "HSE06 single point with a search for lower states in our DFT code (260 atoms): 1,134 s on 32 vCPUs (AMD EPYC).", "HSE06 relaxation in our DFT code, 7 runs (261 to 521 atoms): 27 to 157 s each on one H100.", "HSE06 single point with a search for lower states in our DFT code, 5 runs (261 atoms): 59 to 112 s each on one H100.", "HISS single point with a search for lower states in our DFT code, 3 runs (261 atoms): 80 to 97 s each on one H100.", "HISS single point with a search for lower states in our DFT code (260 atoms): 1,857 s on 32 vCPUs (Intel Xeon).", "TASK single point with a search for lower states in our DFT code, 3 runs (261 atoms): 18 to 22 s each on one H100.", "TASK single point with a search for lower states in our DFT code (260 atoms): 219 s on 32 vCPUs (AMD EPYC).", "HSE06 relaxation in our DFT code (520 atoms): 54 s on one H200."]}